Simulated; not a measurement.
{"title": "Diffusion of W through TiC, by Ti vacancies", "series": ["Guests in TiC, on the Ti site", "W in conducting carbides, on a metal's site"], "method": "Plane-wave PAW DFT in our DFT code, in a neutral periodic cell of the ideal crystal, of fixed size, at 0 K, with no zero-point energy or spin–orbit coupling. The learned potentials PET-MAD-S 1.6 and PET-OMat-S 1.0 proposed starting structures, and give none of the values. r²SCAN relaxed them with quicker settings: a 2×2×2 k-mesh, a smearing of 0.2 eV, coarser grids, larger cores for a host's late metals, and plane waves that fade out around 390 eV. r²SCAN's energies are single points at those structures, on a 6×6×6 mesh (interpolated from a coarser one) with that cutoff at 390 eV and a search for lower electronic and magnetic states, and are extrapolated from a smearing of 0.1 eV to none. PBEsol, RPBE and optB86b-vdW gave single points on the coarse mesh, with spin only where r²SCAN has moments and with those structures stretched to each one's own lattice, and take r²SCAN's correction for the mesh. HSE06 did likewise at r²SCAN's lattice, for r²SCAN's lowest form and highest saddle alone, though a hybrid on so coarse a mesh is unreliable in a conductor.", "search": "As the barrier was high, each potential led a search of its own. In the one that is kept, the potential found 139 forms and tried 410 paths between them. Over both, r²SCAN made 97 relaxations, screened the saddles that could matter by single points, and made 80 climbing-image elastic bands, from bent starts. No saddle's vibrations were calculated. The search allows one vacancy, within 5.6 Å of the guest, and at most one host atom on a wrong site, so it leaves out clusters of vacancies. This is diffusion through the perfect lattice, while in a real film grain boundaries are often much faster.", "definitions": "The migration barrier is the highest saddle of the lowest path found on which the guest can travel without end, over the defect's lowest form. The pair has to travel as a whole, so the vacancy must also get round the guest, or leave it and come back. A binding energy is positive where the two attract. The activation energies are the highest saddle over the lone guest on its site, with and without the cost of making the vacancy, and hold at low temperature while few guests are paired. But where a vacancy costs less than the binding energy, most guests on these sites are paired in equilibrium, so the one with equilibrium vacancies counts from the pair, and equals the migration barrier. Clusters aren't allowed for. A guest that prefers another sort of site has to pay that difference too. A removed host atom goes to a reservoir at either of two limits. Each is where the host meets that pure element (hexagonal close-packed Ti; diamond) or, if that comes first, where the other element's vacancies cost nothing. Each method has its own limits, which are named as in r²SCAN. These are outer bounds, which ignore antisites, the host's other compounds and any that the guest would form. A relaxation volume is by how much the defect would swell a free crystal, and directions are on the conventional cell's three axes.", "known_errors": "Against measurements, the main method's activation energies with equilibrium vacancies, taken at a pure element's chemical potential or midway between the two and not at these records' narrower limits, were 51% off on average (2.25 eV, and at worst 101% too high, for Mo in MoSi₂) for 10 cases in TiC, ZrC, NbC, NiAl, MoSi₂, TiSi₂, CoSi₂ and TiN, and 9 were too high. That misses our mark for the values. The other functionals erred alike. The cell's size and the search's limits explain a part. The rest, which wasn't tested, is probably that real samples are off stoichiometry, and diffuse by clusters of defects or along boundaries. So diffusion in a real film may be many decades faster. The barrier wasn't checked apart from the other terms. In tests, a final mesh 1.6 times as dense moved 9 barriers by 0.01 eV on average (0.4% of their size, and 0.03 eV at most), and 21 vacancies' formation energies by 0.03 eV on average (1.4% of their size, and 0.13 eV at most). Cells of twice the size moved 14 barriers by 0.09 eV on average (3.0% of their size, and 0.39 eV at most), and 12 vacancies' formation energies by 0.07 eV on average (2.3% of their size, and 0.29 eV at most). VASP in our DFT code's place moved 7 barriers by 0.01 eV on average (0.3% of their size, and 0.02 eV at most), and 4 vacancies' formation energies by 0.01 eV on average (0.3% of their size, and 0.02 eV at most). The search can miss a lower path or form. Of 53 routes that a test searched again, twice as hard and with other potentials, 4 ended with a saddle or a resting form over 0.1 eV lower, and 2 with one that much higher, by up to 23% of the barrier. Binding energies are less sure in proportion. The denser mesh moved 7 of them by 0.03 eV on average (9% of their size, and 0.06 eV at most), and the larger cells moved 10 by 0.04 eV (10%, and 0.14 eV at most).", "doubts": ["Some of these results are doubtful; see the notes after them."], "host": {"name": "TiC", "structure": "rock salt", "space_group": "Fm-3m (225)", "r²SCAN lattice constants, Å": [4.328, 4.328, 4.328], "r²SCAN bulk modulus, GPa": 263, "supercell": "128 sites, at least 12.24 Å from their images", "formation energy, eV per atom": {"r²SCAN": -1.04, "PBEsol": -0.93, "RPBE": -0.88, "optB86b-vdW": -0.97}, "r²SCAN mean Bader charges, e": {"Ti": 1.79, "C": -1.79}, "r²SCAN chemical potentials, in eV from the pure elements'": {"Ti-rich (where C vacancies cost nothing)": {"Ti": -1.29, "C": -0.8}, "C-rich": {"Ti": -2.09, "C": 0.0}}}, "values": {"migration barrier, eV": {"r²SCAN": 5.42, "PBEsol": 5.63, "RPBE": 5.34, "optB86b-vdW": 5.24, "HSE06": 5.83}, "vacancy's formation energy, eV": {"against pure Ti": {"r²SCAN": 6.41, "PBEsol": 5.8, "RPBE": 5.31, "optB86b-vdW": 6.28}, "Ti-rich (where C vacancies cost nothing)": {"r²SCAN": 5.12, "PBEsol": 4.61, "RPBE": 4.05, "optB86b-vdW": 5.2}, "C-rich": {"r²SCAN": 4.32, "PBEsol": 3.94, "RPBE": 3.55, "optB86b-vdW": 4.34}}, "activation energy with equilibrium vacancies, eV": {"Ti-rich (where C vacancies cost nothing)": {"r²SCAN": 10.73, "PBEsol": 10.4, "RPBE": 9.53, "optB86b-vdW": 10.59}, "C-rich": {"r²SCAN": 9.93, "PBEsol": 9.73, "RPBE": 9.03, "optB86b-vdW": 9.72}}, "the lone vacancy": "It rebuilds itself, which gains 3.09 eV in r²SCAN with the quicker settings. Empty or shared sites: Ti, C, C. An atom of C lies off the sites, 1.49 Å from an atom of C. An atom of C lies off the sites, 1.49 Å from an atom of C.", "binding energy of the lowest pair, eV": {"r²SCAN": -0.19, "PBEsol": -0.16, "RPBE": -0.14, "optB86b-vdW": -0.14}, "activation energy at a fixed concentration of vacancies, eV": {"r²SCAN": 5.6, "PBEsol": 5.79, "RPBE": 5.48, "optB86b-vdW": 5.38}, "the path's highest hop that moves the guest": {"in which": "the guest moves 1.74 Å", "its top over the lowest pair, eV": {"r²SCAN": 5.37, "PBEsol": 5.31, "RPBE": 5.05, "optB86b-vdW": 5.2}}, "directions": "That barrier is for travel in all three dimensions.", "agreement": "r²SCAN, PBEsol, RPBE and optB86b-vdW put the migration barrier from 5.24 to 5.63 eV, a spread of 7% of r²SCAN's value."}, "rates": {"about": "Each is log₁₀ of a rate in s⁻¹, as ν exp(−E/kT) with that functional's energy. ν is 7.3 THz, the frequency in a sine-shaped well of the limiting hop's r²SCAN height, length and mass. That leaves out the entropy and the number of equivalent hops, which can add two or more decades, and an error of 0.1 eV is 0.75 decades at 400 °C.", "one pair's passages over the highest saddle": {"100 °C": {"r²SCAN": -60.3, "PBEsol": -63.2, "RPBE": -59.2, "optB86b-vdW": -58.0}, "400 °C": {"r²SCAN": -27.7, "PBEsol": -29.3, "RPBE": -27.1, "optB86b-vdW": -26.4}, "800 °C": {"r²SCAN": -12.6, "PBEsol": -13.6, "RPBE": -12.2, "optB86b-vdW": -11.8}}}, "the lowest form, in r²SCAN": {"form": "The guest is on a site of Ti, 0.17 Å from its centre. Empty or shared sites: C (2.3 Å from the guest), Ti (3.2 Å from the guest), C (4.9 Å from the guest). An atom of C (2.9 Å from the guest) lies off the sites, 1.47 Å from an atom of C. An atom of C (3.7 Å from the guest) lies off the sites, 1.49 Å from an atom of C.", "guest's nearest atoms' distances, Å": {"C": [1.97, 2.11, 2.13, 2.13, 2.21]}, "guest's Bader charge, e": 1.56, "guest's Bader volume, Å³": 13.5, "guest's moment, μB": 0.0, "relaxation volume, Å³": -0.8, "atoms around the guest (x y z from it, Å)": "C 0.01 0.03 1.97; C 0.01 -2.10 -0.17; C -2.12 0.04 -0.17; C 2.12 0.05 -0.19; C -0.05 2.17 -0.40; C -0.53 2.23 -1.83; Ti 0.01 -2.15 2.01; Ti -2.19 0.02 2.03; Ti 2.21 0.04 2.02; Ti -0.01 2.22 2.04; Ti -2.16 -2.14 -0.17; Ti 2.18 -2.12 -0.17; Ti 2.18 2.21 -0.16; Ti -2.22 2.21 -0.09; Ti -2.24 0.03 -2.33; Ti 0.01 -2.23 -2.34; Ti 2.27 0.02 -2.36"}, "the highest saddle, in r²SCAN": {"on a hop in which": "an atom of Ti moves 2.93 Å", "guest's nearest atoms' distances, Å": {"C": [2.02, 2.04, 2.15, 2.15, 2.21]}, "guest's Bader charge, e": 1.49, "guest's Bader volume, Å³": 13.7, "guest's moment, μB": 0.0, "relaxation volume, Å³": 2.4, "atoms around the guest (x y z from it, Å)": "C -2.02 0.01 0.06; C 0.09 0.00 -2.03; C 0.11 -2.14 0.06; C 0.14 2.15 0.05; C 0.13 0.00 2.21; Ti -2.07 0.01 -2.13; Ti -2.06 -2.17 0.06; Ti 0.15 -2.14 -2.09; Ti 0.16 2.15 -2.09; Ti -2.06 2.19 0.06; Ti -2.05 0.01 2.24; Ti 0.13 2.17 2.22; Ti 0.13 -2.16 2.23; Ti 2.28 2.31 0.04; Ti 2.29 0.01 2.31; Ti 2.25 -2.40 0.07; Ti 3.35 -0.15 -0.52"}, "path": {"about": "Energies here are r²SCAN's with the quicker settings, over form A, which is the lowest with the final ones. These hops can be repeated without end, and each round advances the guest by 1.53 Å along [1 1 0] on average.", "forms": {"A": {"energy, eV": 0.0, "form": "The guest is on a site of Ti, 0.17 Å from its centre. Empty or shared sites: C (2.3 Å from the guest), Ti (3.2 Å from the guest), C (4.9 Å from the guest). An atom of C (2.9 Å from the guest) lies off the sites, 1.47 Å from an atom of C. An atom of C (3.7 Å from the guest) lies off the sites, 1.49 Å from an atom of C."}, "B": {"energy, eV": 0.82, "form": "The guest is on a site of Ti, 0.1 Å from its centre. Empty or shared sites: Ti (3.0 Å from the guest), C (4.8 Å from the guest). An atom of C (3.3 Å from the guest) lies off the sites, 1.49 Å from an atom of C."}, "C": {"energy, eV": 1.06, "form": "The guest is on a site of Ti, 0.07 Å from its centre. Empty or shared sites: Ti (3.1 Å from the guest), C (3.8 Å from the guest), C (4.9 Å from the guest). An atom of C (3.1 Å from the guest) lies off the sites, 1.45 Å from an atom of C. An atom of C (3.2 Å from the guest) lies off the sites, 1.48 Å from an atom of C."}, "D": {"energy, eV": 1.41, "form": "The guest is on a site of Ti, 0.13 Å from its centre. Empty or shared sites: Ti (3.0 Å from the guest), C (3.7 Å from the guest), C (4.9 Å from the guest). An atom of C (3.2 Å from the guest) lies off the sites, 1.36 Å from an atom of C. An atom of C (3.8 Å from the guest) lies off the sites, 1.34 Å from an atom of C."}, "E": {"energy, eV": 0.88, "form": "The guest is on a site of Ti, 0.13 Å from its centre. Empty or shared sites: Ti (3.1 Å from the guest), C (3.8 Å from the guest), C (4.9 Å from the guest). An atom of C (3.2 Å from the guest) lies off the sites, 1.45 Å from an atom of C. An atom of C (3.6 Å from the guest) lies off the sites, 1.49 Å from an atom of C."}, "F": {"energy, eV": 0.69, "form": "The guest is on a site of Ti, 0.07 Å from its centre. Empty or shared sites: Ti (3.0 Å from the guest), C (3.7 Å from the guest). An atom of C (3.9 Å from the guest) lies off the sites, 1.49 Å from an atom of C."}, "G": {"energy, eV": 0.73, "form": "The guest is on a site of Ti, 0.18 Å from its centre. Empty or shared sites: C (2.3 Å from the guest), Ti (3.1 Å from the guest). An atom of C (4.0 Å from the guest) lies off the sites, 1.49 Å from an atom of C."}, "H": {"energy, eV": 4.31, "form": "The guest is on a site of Ti, 0.46 Å from its centre. Empty or shared sites: C (2.0 Å from the guest), C (2.5 Å from the guest), Ti (3.2 Å from the guest). An atom of C (2.0 Å from the guest) lies off the sites, 1.52 Å from an atom of C. An atom of C (3.9 Å from the guest) lies off the sites, 1.34 Å from an atom of C."}, "I": {"energy, eV": 4.04, "form": "The guest is on a site of Ti, 0.45 Å from its centre. Empty or shared sites: C (2.0 Å from the guest), C (2.5 Å from the guest), Ti (3.2 Å from the guest). An atom of C (2.0 Å from the guest) lies off the sites, 1.52 Å from an atom of C. An atom of C (4.1 Å from the guest) lies off the sites, 1.49 Å from an atom of C."}, "J": {"energy, eV": 4.79, "form": "The guest lies off the sites, 1.46 Å from the nearest. Empty or shared sites: C (1.5 Å from the guest), C (1.5 Å from the guest), Ti (1.5 Å from the guest), Ti (1.6 Å from the guest). An atom of C (2.1 Å from the guest) lies off the sites, 1.44 Å from an atom of C. An atom of C (2.3 Å from the guest) lies off the sites, 1.52 Å from an atom of C."}, "K": {"energy, eV": 4.43, "form": "The guest lies off the sites, 1.48 Å from the nearest. Empty or shared sites: C (1.5 Å from the guest), Ti (1.5 Å from the guest), Ti (1.5 Å from the guest), C (1.6 Å from the guest). An atom of C (2.0 Å from the guest) lies off the sites, 1.43 Å from an atom of C. An atom of C (2.1 Å from the guest) lies off the sites, 1.43 Å from an atom of C."}, "L": {"energy, eV": 0.78, "form": "The guest is on a site of Ti, 0.21 Å from its centre. Empty or shared sites: C (2.4 Å from the guest), Ti (3.2 Å from the guest), C (5.0 Å from the guest). An atom of C (3.4 Å from the guest) lies off the sites, 1.44 Å from an atom of C. An atom of C (3.7 Å from the guest) lies off the sites, 1.49 Å from an atom of C."}, "M": {"energy, eV": 1.35, "form": "The guest is on a site of Ti, 0.22 Å from its centre. Empty or shared sites: C (2.4 Å from the guest), Ti (3.2 Å from the guest), C (5.0 Å from the guest). An atom of C (3.4 Å from the guest) lies off the sites, 1.36 Å from an atom of C. An atom of C (3.4 Å from the guest) lies off the sites, 1.36 Å from an atom of C."}, "N": {"energy, eV": 1.07, "form": "The guest is on a site of Ti, 0.18 Å from its centre. Empty or shared sites: C (2.3 Å from the guest), Ti (3.1 Å from the guest). An atom of C (3.8 Å from the guest) lies off the sites, 1.34 Å from an atom of C."}, "O": {"energy, eV": 4.85, "form": "The guest is on a site of Ti, 0.16 Å from its centre. Empty or shared sites: C (2.3 Å from the guest), Ti (3.1 Å from the guest). An atom of C (5.4 Å from the guest) lies off the sites, 1.51 Å from an atom of C."}, "P": {"energy, eV": 0.86, "form": "The guest is on a site of Ti, 0.14 Å from its centre. Empty or shared sites: C (2.3 Å from the guest), Ti (4.5 Å from the guest). An atom of C (5.1 Å from the guest) lies off the sites, 1.49 Å from an atom of C."}}, "hops": [{"from": "A", "to": "B", "in which": "an atom of C moves 1.99 Å", "top, eV": 2.02}, {"from": "B", "to": "C", "in which": "an atom of C moves 1.63 Å", "top, eV": 1.87}, {"from": "C", "to": "D", "in which": "an atom of C moves 0.82 Å", "top, eV": 1.5}, {"from": "D", "to": "E", "in which": "an atom of C moves 0.93 Å", "top, eV": 1.52}, {"from": "E", "to": "F", "in which": "an atom of C moves 1.58 Å", "top, eV": 1.67}, {"from": "F", "to": "E", "in which": "an atom of C moves 1.58 Å", "top, eV": 1.67}, {"from": "E", "to": "D", "in which": "an atom of C moves 0.93 Å", "top, eV": 1.52}, {"from": "D", "to": "C", "in which": "an atom of C moves 0.82 Å", "top, eV": 1.5}, {"from": "C", "to": "B", "in which": "an atom of C moves 1.63 Å", "top, eV": 1.87}, {"from": "B", "to": "A", "in which": "an atom of C moves 1.99 Å", "top, eV": 2.02}, {"from": "A", "to": "G", "in which": "an atom of C moves 1.97 Å", "top, eV": 1.86}, {"from": "G", "to": "H", "in which": "an atom of C moves 1.77 Å", "top, eV": 4.87}, {"from": "H", "to": "I", "in which": "an atom of C moves 0.7 Å", "top, eV": 4.46}, {"from": "I", "to": "J", "in which": "the guest moves 1.74 Å", "top, eV": 5.36}, {"from": "J", "to": "K", "in which": "an atom of C moves 0.99 Å", "top, eV": 5.11}, {"from": "K", "to": "J", "in which": "an atom of C moves 0.99 Å", "top, eV": 5.11}, {"from": "J", "to": "I", "in which": "the guest moves 1.74 Å", "top, eV": 5.36}, {"from": "I", "to": "H", "in which": "an atom of C moves 0.7 Å", "top, eV": 4.46}, {"from": "H", "to": "G", "in which": "an atom of C moves 1.77 Å", "top, eV": 4.87}, {"from": "G", "to": "L", "in which": "an atom of C moves 1.6 Å", "top, eV": 1.66}, {"from": "L", "to": "M", "in which": "an atom of C moves 1.09 Å", "top, eV": 1.46}, {"from": "M", "to": "N", "in which": "an atom of C moves 1.62 Å", "top, eV": 2.09}, {"from": "N", "to": "O", "in which": "an atom of C moves 2.57 Å", "top, eV": 5.0}, {"from": "O", "to": "P", "in which": "an atom of Ti moves 2.93 Å", "top, eV": 5.39}, {"from": "P", "to": "O", "in which": "an atom of Ti moves 2.93 Å", "top, eV": 5.39}, {"from": "O", "to": "N", "in which": "an atom of C moves 2.57 Å", "top, eV": 5.0}, {"from": "N", "to": "M", "in which": "an atom of C moves 1.62 Å", "top, eV": 2.09}, {"from": "M", "to": "L", "in which": "an atom of C moves 1.09 Å", "top, eV": 1.46}, {"from": "L", "to": "G", "in which": "an atom of C moves 1.6 Å", "top, eV": 1.66}, {"from": "G", "to": "A", "in which": "an atom of C moves 1.97 Å", "top, eV": 1.86}]}, "notes_on_the_results": {"doubts": ["With the quicker settings r²SCAN also found a structure 0.11 eV under the lowest pair, in which the defect has come apart or disordered the host. It isn't counted.", "The search stopped with hops still untried that might give a lower path."]}, "run_times": ["r²SCAN relaxation of the perfect supercell, in our DFT code (128 atoms): 61 s on 16 vCPUs (AMD EPYC).", "r²SCAN single points at the full cutoff, on the fine mesh with a search for lower electronic states, and on the coarse mesh, in our DFT code, 8 runs (127 to 128 atoms): 314 to 1,191 s each on 32 vCPUs (AMD EPYC, AMD EPYC 9755, Intel Xeon).", "single points in PBEsol, RPBE, optB86b-vdW, in our DFT code, 4 runs (127 to 128 atoms): 92 to 2,065 s each on 8 vCPUs (AMD EPYC, Intel Xeon).", "relaxations of a reference crystal or molecule in each functional, in our DFT code, 8 runs (1 to 8 atoms): 4 to 12 s each on 8 vCPUs (AMD EPYC).", "a search for forms and paths with the learned potential PET-OMat-S 1.0, which only proposes structures (127 atoms): 3,750 s on 8 vCPUs (AMD EPYC).", "a stretch of the search for the lowest path, which is many r²SCAN relaxations and elastic bands, in our DFT code, 13 runs (127 atoms): 1,358 to 4,594 s each on 16 vCPUs (AMD EPYC, Intel Xeon, Intel Xeon 6975P-C).", "a search for forms and paths with the learned potential PET-MAD-S 1.6, which only proposes structures (127 atoms): 9,405 s on 8 vCPUs (Intel Xeon).", "single points in HSE06, in our DFT code (127 atoms): 38 s on one H100.", "a search for single sites' forms with the learned potential PET-OMat-S 1.0, which only proposes structures, 2 runs (127 to 128 atoms): 75 to 456 s each on 4 vCPUs (AMD EPYC).", "r²SCAN relaxations of one site, in our DFT code, 2 runs (127 to 128 atoms): 184 to 619 s each on 8 vCPUs (AMD EPYC)."]}